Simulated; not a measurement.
{"material": "amorphous SiO₂/largely crystalline HfO₂ with an oxide layer of 50% Ba and 50% Tl, at 10.9×10¹⁴ cations/cm²", "family": "thinner and thicker dipole layers between amorphous silica and largely crystalline hafnia", "design": {"dopant": "Tl", "codopant": "Ba", "share": 50, "cations": 12}, "added_cations_1e14_per_cm2": {"Ba": 5.44, "Tl": 5.44}, "method": "Learned potentials made this structure. NEP89 quenched the two films, and PET-MAD relaxed them, and then, with every mass set to 25 u, melted the middle of the stack at 5000 K, held it at 3200 K for 4.5 ps, cooled it to 1400 K in 9 ps and then to 100 K, and relaxed it. r²SCAN at 500 eV (PAW, Γ point, dipole correction) then relaxed it for up to 12 steps, towards 0.12 eV/Å. Atoms tagged 0 stayed where the potentials put them, and those tagged 2 moved as one body. The undoped stacks' and crystalline oxides' values were calculated beforehand in the DFT code, with the same PAW files. A threshold shift is the vacuum step of a blank, which is the same stack with a layer of HfO₂, less this stack's. The blank's layer has as many cations as this one. What HSE06 adds to the blank is taken from a blank with eight. No cell was tested for whether bonds still join the silica to the hafnia.", "check_against_measurements": "At this dose the method failed its check. With La, Al and Y, mean shifts from the blank were 0.37 V off, where predicting no shift gives 0.29, though the three came out in the measured order. From the stack with no layer, which wasn't the check's zero, they were 0.20 V off. The measured values were interpolated or scaled from other doses, and the other elements and quantities are unchecked at this one. No measured shift was compared for Ba. No measured shift was compared for Tl.", "limits": "There is no silicon channel, gate metal or fixed charge, and the layer was put at the interface by hand. The potentials have no explicit long-range electrostatics. PET-MAD's energies favour large dipoles more than r²SCAN's do, so it probably exaggerates differences between layers. The slab's free faces can set its gap. The melt's height is fixed by an assumed volume for each oxide, which the added thickness mostly repeats.", "note": "This is one small glass. Its step scatters from glass to glass by 0.6 to 1.2 V, depending on the layer, so only the mean of many is a prediction. A state's shares are as the DFT code divides it among the atoms, and another division would give other shares.", "zero_of_the_shifts": "The blank only adds HfO₂ to HfO₂, which should shift nothing, yet its vacuum step lies 0.41 ± 0.05 V from that of the stack with no layer, for an unknown cause. So the zero of these shifts is unsure by about that much, and those from the blank were mostly more negative than the measured ones.", "threshold_shift_of_all_cells_V": {"mean": -1.543, "standard_error": 0.081, "cells": 124, "mean_from_the_stack_with_no_layer": -1.138}, "r2SCAN": {"vacuum_step_hafnia_less_silica_eV": -0.12, "slab_gap_eV": 2.629, "highest_filled_state_shares": {"O": 0.65, "Si": 0.0, "Hf": 0.05, "Ba": 0.0, "Tl": 0.3}, "lowest_empty_state_shares": {"O": 0.29, "Si": 0.01, "Hf": 0.03, "Ba": 0.03, "Tl": 0.64}, "threshold_shift_V": -1.43, "largest_force_left_eV_per_angstrom": 0.246, "dopants": {"Ba": {"effective_coordination_number": 5.98, "oxygen_bond_angstrom": 2.755, "share_of_its_oxygens_on_Si": 0.71, "share_of_its_oxygens_on_Hf": 0.29}, "Tl": {"effective_coordination_number": 2.79, "oxygen_bond_angstrom": 2.555, "share_of_its_oxygens_on_Si": 0.44, "share_of_its_oxygens_on_Hf": 0.56}}, "Si_O_Si_bridges": 43, "oxygens_on_one_Si": 10, "O_O_bonds": 0}, "structure_from_the_learned_potentials": {"cell_angstrom": [10.5, 10.5, 31.0], "elements": "O Si O Si O O O Si O O Si Si O O Si Si O Si O Si O O O O O O Si O O Si Si O Si O O O O O O O O O Si O Si Si Si Si O O O O O O O O Si Si O O O O Si Si O O Si O O O O Si O O Hf O Hf O O O O O O O Hf Hf O Hf O O O O O O O O O O O Hf O Hf O O O Hf Hf O Hf O Hf O O O O Hf O O O O O Hf Hf Hf O Hf O Hf O O O O O Hf Hf O Hf Hf Hf O Hf O Hf O O Ba Ba O Tl Tl O O Tl Tl Ba O O Tl O Ba Ba Ba Tl O O", "tags": "100110101110011100010110001110011100100000011001011110001000101100111110121121111111111222122111222222212111222122212121222111112221211222211122111111111111111111111", "positions_angstrom": [[5.544, 0.424, 12.169], [8.084, 5.656, 6.676], [2.458, 1.23, 7.872], [0.889, 1.903, 13.258], [4.191, 6.403, 10.033], [4.621, 7.228, 5.581], [2.453, 3.395, 9.849], [8.967, 0.831, 7.26], [8.109, 7.951, 15.709], [8.332, 6.946, 10.604], [2.85, 3.329, 11.389], [7.81, 8.662, 6.877], [7.625, 8.585, 8.51], [7.722, 0.057, 10.384], [4.387, 6.046, 11.577], [6.883, 9.449, 9.681], [8.011, 5.58, 8.304], [2.859, 3.557, 5.843], [8.404, 7.239, 6.349], [7.172, 8.104, 14.445], [5.014, 1.647, 7.319], [1.339, 0.958, 10.175], [6.628, 2.867, 12.197], [6.356, 9.006, 6.245], [0.539, 3.223, 8.04], [4.599, 8.04, 8.044], [5.587, 1.938, 11.478], [9.423, 4.706, 10.594], [5.703, 7.383, 14.634], [5.016, 5.669, 5.995], [3.93, 6.607, 8.47], [6.21, 8.396, 10.793], [1.235, 7.368, 9.346], [3.546, 4.711, 11.927], [9.648, 1.973, 6.312], [4.716, 5.544, 7.573], [1.59, 0.397, 12.942], [10.43, 6.488, 9.028], [6.643, 5.344, 5.911], [5.637, 10.237, 8.834], [2.336, 6.854, 8.228], [2.965, 3.714, 7.454], [6.07, 1.26, 8.466], [6.01, 5.95, 11.762], [4.214, 7.813, 14.131], [10.417, 3.417, 6.522], [4.815, 8.59, 6.515], [0.053, 10.212, 12.619], [9.85, 0.458, 8.555], [10.234, 9.7, 11.126], [5.418, 1.293, 14.782], [10.291, 9.12, 13.734], [1.675, 7.267, 10.882], [3.967, 4.629, 5.248], [7.546, 1.38, 7.818], [0.984, 8.976, 9.12], [5.536, 0.072, 13.795], [3.644, 0.997, 6.73], [3.87, 9.921, 6.3], [9.304, 4.615, 6.291], [3.956, 2.178, 11.611], [1.226, 3.705, 5.539], [9.035, 5.85, 9.572], [7.043, 7.196, 11.532], [8.76, 9.914, 6.472], [3.258, 1.998, 5.483], [0.341, 10.336, 9.691], [4.281, 9.459, 13.873], [5.88, 2.108, 9.845], [7.726, 7.491, 13.0], [1.537, 3.074, 12.33], [2.073, 2.758, 8.407], [9.888, 1.256, 12.793], [3.243, 9.092, 23.93], [10.156, 4.519, 21.786], [1.714, 8.225, 22.12], [1.49, 7.977, 24.216], [1.435, 0.244, 21.082], [8.72, 4.049, 17.362], [1.386, 5.394, 21.968], [9.889, 9.659, 18.592], [8.187, 7.945, 22.153], [8.767, 2.751, 22.106], [3.504, 6.835, 20.36], [3.123, 1.888, 21.271], [3.183, 8.781, 20.991], [2.42, 9.122, 19.132], [10.241, 0.064, 25.319], [8.49, 4.162, 25.745], [4.988, 4.161, 25.752], [6.879, 9.317, 19.959], [8.492, 1.356, 25.694], [1.493, 9.416, 25.742], [3.278, 3.788, 20.567], [7.512, 0.766, 17.719], [4.962, 2.577, 22.153], [10.24, 9.092, 23.929], [8.489, 9.414, 25.744], [4.99, 6.604, 25.695], [3.242, 5.312, 25.321], [10.238, 1.314, 23.734], [3.243, 0.061, 25.321], [1.488, 6.606, 25.688], [9.951, 1.584, 19.72], [1.486, 1.357, 25.691], [8.315, 0.211, 19.4], [10.211, 1.136, 21.708], [2.868, 1.477, 19.301], [6.741, 0.062, 25.321], [3.243, 3.842, 23.93], [8.489, 2.726, 24.219], [8.175, 5.157, 21.652], [6.737, 3.843, 23.931], [3.242, 1.315, 23.739], [4.991, 9.413, 25.748], [3.364, 5.383, 21.695], [6.735, 6.566, 23.739], [1.3, 4.358, 17.392], [6.738, 9.093, 23.929], [4.359, 0.024, 21.301], [10.24, 6.564, 23.734], [8.489, 7.977, 24.218], [6.739, 5.311, 25.323], [1.228, 0.266, 19.005], [5.469, 4.693, 17.331], [7.137, 4.942, 18.228], [5.497, 5.141, 21.715], [10.379, 3.331, 18.194], [1.493, 4.164, 25.744], [3.242, 6.565, 23.737], [4.994, 1.356, 25.697], [8.687, 10.426, 21.545], [8.492, 6.603, 25.688], [6.749, 3.368, 21.495], [6.822, 6.704, 21.445], [10.242, 3.84, 23.929], [4.99, 7.975, 24.22], [1.492, 2.726, 24.217], [10.242, 5.312, 25.318], [10.276, 4.32, 19.878], [6.403, 10.122, 21.712], [5.236, 8.174, 22.003], [4.99, 2.725, 24.221], [6.739, 1.317, 23.737], [0.645, 1.51, 17.451], [3.201, 5.875, 17.917], [8.782, 2.336, 10.596], [3.058, 7.443, 15.154], [9.84, 7.373, 17.433], [10.282, 7.639, 20.809], [6.898, 9.704, 14.15], [7.041, 6.598, 19.351], [1.904, 9.51, 15.518], [5.924, 8.391, 18.002], [3.344, 9.745, 10.893], [6.748, 3.628, 19.557], [3.927, 7.228, 12.607], [6.15, 3.634, 14.449], [1.245, 2.656, 22.093], [10.484, 6.563, 12.52], [5.268, 1.927, 18.188], [9.039, 0.491, 15.746], [2.476, 2.627, 16.181], [0.672, 2.348, 14.746], [6.776, 1.347, 20.638]]}, "structure_after_r2SCAN": {"cell_angstrom": [10.5, 10.5, 31.0], "elements": "O Si O Si O O O Si O O Si Si O O Si Si O Si O Si O O O O O O Si O O Si Si O Si O O O O O O O O O Si O Si Si Si Si O O O O O O O O Si Si O O O O Si Si O O Si O O O O Si O O Hf O Hf O O O O O O O Hf Hf O Hf O O O O O O O O O O O Hf O Hf O O O Hf Hf O Hf O Hf O O O O Hf O O O O O Hf Hf Hf O Hf O Hf O O O O O Hf Hf O Hf Hf Hf O Hf O Hf O O Ba Ba O Tl Tl O O Tl Tl Ba O O Tl O Ba Ba Ba Tl O O", "tags": "100110101110011100010110001110011100100000011001011110001000101100111110121121111111111222122111222222212111222122212121222111112221211222211122111111111111111111111", "positions_angstrom": [[5.628, 0.443, 12.148], [8.084, 5.656, 6.676], [2.458, 1.23, 7.872], [0.752, 2.022, 13.066], [4.198, 6.389, 10.017], [4.621, 7.228, 5.581], [2.542, 3.401, 9.805], [8.967, 0.831, 7.26], [7.693, 7.627, 15.83], [8.304, 6.97, 10.631], [2.907, 3.343, 11.349], [7.81, 8.662, 6.877], [7.625, 8.585, 8.51], [7.743, 0.065, 10.358], [4.35, 6.084, 11.571], [6.886, 9.458, 9.681], [8.011, 5.58, 8.304], [2.859, 3.557, 5.843], [8.404, 7.239, 6.349], [6.963, 8.056, 14.481], [5.014, 1.647, 7.319], [1.327, 0.969, 10.156], [6.686, 2.901, 12.146], [6.356, 9.006, 6.245], [0.539, 3.223, 8.04], [4.599, 8.04, 8.044], [5.638, 1.952, 11.472], [9.416, 4.755, 10.63], [5.46, 7.414, 14.518], [5.016, 5.669, 5.995], [3.93, 6.607, 8.47], [6.196, 8.422, 10.79], [1.235, 7.368, 9.354], [3.573, 4.717, 11.925], [9.648, 1.973, 6.312], [4.716, 5.544, 7.573], [1.455, 0.493, 12.964], [10.43, 6.488, 9.028], [6.643, 5.344, 5.911], [5.637, 10.237, 8.834], [2.336, 6.854, 8.228], [2.965, 3.714, 7.454], [6.07, 1.26, 8.466], [5.966, 6.001, 11.792], [4.017, 7.937, 14.019], [10.417, 3.417, 6.522], [4.815, 8.59, 6.515], [-0.061, 10.277, 12.604], [9.85, 0.458, 8.555], [10.255, 9.667, 11.124], [5.318, 1.368, 14.701], [10.074, 9.269, 13.758], [1.662, 7.26, 10.884], [3.967, 4.629, 5.248], [7.546, 1.38, 7.818], [0.984, 8.976, 9.12], [5.499, 0.117, 13.775], [3.644, 0.997, 6.73], [3.87, 9.921, 6.3], [9.304, 4.615, 6.291], [4.003, 2.189, 11.608], [1.226, 3.705, 5.539], [9.03, 5.886, 9.597], [7.012, 7.231, 11.558], [8.76, 9.914, 6.472], [3.258, 1.998, 5.483], [0.334, 10.328, 9.695], [4.195, 9.562, 13.716], [5.893, 2.122, 9.826], [7.64, 7.537, 13.046], [1.541, 3.097, 12.164], [2.073, 2.758, 8.407], [9.784, 1.329, 12.577], [3.026, 10.014, 23.364], [9.957, 5.398, 21.188], [1.469, 9.125, 21.566], [1.274, 8.9, 23.65], [1.25, 1.145, 20.587], [8.469, 4.827, 16.768], [1.164, 6.298, 21.403], [9.703, 10.53, 18.036], [7.939, 8.886, 21.577], [8.567, 3.653, 21.535], [3.289, 7.724, 19.88], [2.93, 2.798, 20.737], [2.992, 9.673, 20.501], [2.265, 10.018, 18.62], [10.024, 0.987, 24.752], [8.273, 5.084, 25.178], [4.772, 5.084, 25.186], [6.646, 10.222, 19.399], [8.276, 2.278, 25.127], [1.276, 10.338, 25.176], [3.062, 4.718, 19.997], [7.408, 1.698, 17.226], [4.749, 3.499, 21.57], [10.023, 10.014, 23.363], [8.273, 10.336, 25.178], [4.774, 7.527, 25.129], [3.025, 6.234, 24.754], [10.021, 2.237, 23.168], [3.026, 0.983, 24.755], [1.271, 7.528, 25.121], [9.75, 2.47, 19.194], [1.27, 2.28, 25.125], [8.144, 1.055, 18.889], [10.008, 2.038, 21.172], [2.659, 2.386, 18.771], [6.524, 0.985, 24.755], [3.026, 4.764, 23.364], [8.272, 3.648, 23.652], [7.994, 6.085, 21.095], [6.52, 4.765, 23.365], [3.026, 2.237, 23.172], [4.774, 10.335, 25.182], [3.156, 6.273, 21.206], [6.519, 7.488, 23.173], [0.98, 5.131, 16.716], [6.522, 10.016, 23.362], [4.161, 0.938, 20.748], [10.024, 7.486, 23.168], [8.273, 8.9, 23.652], [6.522, 6.233, 24.756], [1.054, 1.134, 18.531], [5.233, 5.36, 16.796], [6.918, 5.89, 17.51], [5.282, 6.044, 21.188], [10.086, 4.134, 17.638], [1.277, 5.086, 25.178], [3.025, 7.487, 23.171], [4.777, 2.278, 25.131], [8.479, 11.33, 21.01], [8.275, 7.525, 25.122], [6.566, 4.271, 20.887], [6.606, 7.574, 20.884], [10.025, 4.762, 23.363], [4.774, 8.897, 23.653], [1.276, 3.648, 23.651], [10.025, 6.234, 24.751], [10.087, 5.23, 19.262], [6.213, 11.01, 21.18], [5.023, 9.099, 21.446], [4.773, 3.647, 23.655], [6.522, 2.239, 23.171], [0.466, 2.319, 16.977], [2.988, 6.371, 17.609], [8.728, 2.431, 10.437], [2.798, 7.71, 15.0], [9.958, 7.974, 16.993], [10.046, 8.533, 20.298], [6.782, 9.686, 14.273], [6.692, 7.45, 18.798], [2.14, 10.011, 15.624], [5.541, 9.198, 17.623], [3.326, 9.783, 10.92], [6.652, 4.616, 18.982], [3.801, 7.288, 12.518], [5.929, 3.835, 14.304], [1.022, 3.58, 21.524], [10.449, 6.739, 12.642], [5.16, 2.745, 17.762], [8.987, 1.054, 15.467], [2.244, 3.366, 15.732], [0.378, 2.685, 14.425], [6.582, 2.253, 20.09]]}, "run_times": ["melt and quench of 2 cells with the learned potential PET-MAD, 64 runs (165 atoms): 3,746 to 5,618 s each on 4 vCPUs (AMD EPYC).", "r²SCAN relaxation, 124 runs (165 atoms): 135 to 843 s each on 16 vCPUs (AMD EPYC, Intel Xeon).", "HSE06 single point, 4 runs (165 atoms): 507 to 550 s each on 16 vCPUs (AMD EPYC)."]}